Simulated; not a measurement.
{"material": "amorphous SiO₂/largely crystalline HfO₂ with an oxide layer of Po, at 3.6×10¹⁴ cations/cm²", "family": "thinner and thicker dipole layers between amorphous silica and largely crystalline hafnia", "design": {"dopant": "Po", "codopant": null, "share": 50, "cations": 4}, "added_cations_1e14_per_cm2": {"Po": 3.63}, "method": "Learned potentials made this structure. NEP89 quenched the two films, and PET-MAD relaxed them, and then, with every mass set to 25 u, melted the middle of the stack at 5000 K, held it at 3200 K for 4.5 ps, cooled it to 1400 K in 9 ps and then to 100 K, and relaxed it. r²SCAN at 500 eV (PAW, Γ point, dipole correction) then relaxed it for up to 12 steps, towards 0.12 eV/Å. Atoms tagged 0 stayed where the potentials put them, and those tagged 2 moved as one body. The undoped stacks' and crystalline oxides' values were calculated beforehand in the DFT code, with the same PAW files. A threshold shift is the vacuum step of a blank, which is the same stack with a layer of HfO₂, less this stack's. The blank's layer has as many cations as this one. What HSE06 adds to the blank is taken from a blank with eight. No cell was tested for whether bonds still join the silica to the hafnia.", "check_against_measurements": "At this dose the method failed its check. With La, Al and Y, mean shifts from the blank were 0.165 V off, where predicting no shift gives 0.166, though the three came out in the measured order. From the stack with no layer, which wasn't the check's zero, they were 0.05 V off. The measured values were interpolated or scaled from other doses, and the other elements and quantities are unchecked at this one. No measured shift was compared for Po.", "limits": "There is no silicon channel, gate metal or fixed charge, and the layer was put at the interface by hand. The potentials have no explicit long-range electrostatics. PET-MAD's energies favour large dipoles more than r²SCAN's do, so it probably exaggerates differences between layers. The slab's free faces can set its gap. The melt's height is fixed by an assumed volume for each oxide, which the added thickness mostly repeats.", "note": "This is one small glass. Its step scatters from glass to glass by 0.6 to 1.2 V, depending on the layer, so only the mean of many is a prediction. A state's shares are as the DFT code divides it among the atoms, and another division would give other shares.", "zero_of_the_shifts": "The blank only adds HfO₂ to HfO₂, which should shift nothing, yet its vacuum step lies 0.21 ± 0.05 V from that of the stack with no layer, for an unknown cause. So the zero of these shifts is unsure by about that much, and those from the blank were mostly more negative than the measured ones.", "threshold_shift_of_all_cells_V": {"mean": -0.795, "standard_error": 0.072, "cells": 125, "mean_from_the_stack_with_no_layer": -0.567}, "r2SCAN": {"vacuum_step_hafnia_less_silica_eV": -1.084, "slab_gap_eV": 2.724, "highest_filled_state_shares": {"O": 0.95, "Si": 0.0, "Hf": 0.05, "Po": 0.0}, "lowest_empty_state_shares": {"O": 0.44, "Si": 0.02, "Hf": 0.01, "Po": 0.53}, "threshold_shift_V": -0.29, "largest_force_left_eV_per_angstrom": 0.087, "dopants": {"Po": {"effective_coordination_number": 3.55, "oxygen_bond_angstrom": 2.062, "share_of_its_oxygens_on_Si": 0.46, "share_of_its_oxygens_on_Hf": 0.46}}, "Si_O_Si_bridges": 40, "oxygens_on_one_Si": 17, "O_O_bonds": 0}, "structure_from_the_learned_potentials": {"cell_angstrom": [10.5, 10.5, 28.0], "elements": "O O O O Si O Si O O O O O Si O O Si Si Si O Si Si O O O Si O Si O O Si O O O Si O O O O O Si Si O O Si O O O O O Si Si O O O O O O Si Si O Si O O O Si Si O O Si O O Si O Hf Hf O O O O O O O O O O O O Hf O O Hf Hf O O O Hf Hf O O Hf O Hf Hf O Hf Hf Hf Hf O O Hf O Hf O O O O O O O O O O Hf O O O O Hf Hf Hf Hf O O O O Hf O Hf O O Hf O O Po O O Po Po O O O O Po O O", "tags": "010011110010000101000110111100010010000011101100100010111111000110101101212112222211122112221222111211121121112222121111211121222112122222212111111111111111", "positions_angstrom": [[7.958, 3.794, 7.763], [6.421, 8.67, 10.052], [5.118, 6.359, 5.463], [9.864, 5.05, 6.212], [2.847, 9.774, 9.639], [1.095, 3.021, 10.1], [4.53, 4.153, 10.428], [6.73, 6.49, 12.443], [9.252, 0.925, 7.914], [0.346, 1.408, 5.781], [6.016, 3.816, 9.808], [6.62, 9.999, 7.777], [1.799, 3.466, 8.725], [5.679, 4.941, 7.552], [5.818, 0.955, 5.604], [1.333, 8.181, 11.623], [1.825, 1.175, 6.459], [2.506, 0.428, 16.586], [1.164, 7.209, 6.67], [4.845, 2.131, 6.154], [5.746, 4.946, 5.919], [3.134, 3.062, 13.894], [4.968, 8.295, 12.443], [1.703, 10.051, 6.464], [3.607, 2.074, 12.696], [7.519, 2.111, 15.582], [8.166, 7.226, 12.137], [4.214, 6.18, 13.662], [5.318, 7.782, 7.792], [0.31, 5.913, 7.244], [3.46, 8.271, 6.118], [4.35, 3.042, 11.613], [8.858, 8.914, 8.943], [5.643, 9.071, 8.726], [2.664, 8.929, 11.033], [2.117, 8.838, 8.543], [7.311, 4.863, 5.454], [4.976, 3.59, 5.402], [1.847, 2.175, 7.747], [2.095, 8.552, 6.944], [9.55, 7.512, 9.534], [0.08, 5.959, 16.976], [8.876, 2.769, 9.967], [9.296, 1.217, 6.285], [9.047, 6.957, 13.486], [3.304, 3.984, 9.344], [4.357, 10.012, 9.044], [9.771, 6.56, 8.269], [8.59, 6.721, 10.614], [6.4, 3.652, 8.236], [5.002, 7.804, 6.192], [8.697, 2.614, 5.709], [0.346, 7.94, 10.372], [8.28, 0.032, 5.735], [0.721, 9.11, 12.808], [2.276, 1.406, 12.108], [4.582, 5.666, 11.123], [9.11, 1.228, 9.507], [7.873, 9.36, 10.267], [1.71, 6.698, 12.171], [6.719, 10.214, 6.14], [3.318, 1.574, 5.881], [5.481, 2.404, 7.665], [10.356, 0.646, 10.373], [1.171, 1.515, 10.875], [8.514, 4.124, 6.266], [2.231, 0.724, 9.823], [6.064, 8.851, 5.515], [5.098, 6.637, 12.382], [8.216, 8.854, 11.799], [1.253, 4.799, 7.976], [9.146, 2.144, 15.181], [6.272, 2.281, 20.774], [4.04, 9.049, 18.239], [7.736, 2.279, 22.166], [10.213, 7.676, 18.94], [4.667, 4.064, 19.016], [1.018, 5.782, 20.777], [1.019, 9.286, 20.774], [1.021, 2.284, 20.783], [8.994, 9.294, 20.576], [3.783, 7.535, 22.533], [1.26, 5.016, 14.29], [10.118, 0.479, 18.99], [9.284, 3.51, 14.273], [6.589, 4.027, 22.596], [3.746, 9.296, 20.577], [0.137, 9.634, 14.626], [9.898, 4.9, 11.948], [3.781, 4.033, 22.543], [5.159, 7.53, 21.067], [7.741, 5.778, 22.165], [2.617, 7.363, 18.3], [1.344, 7.534, 22.586], [8.997, 2.282, 20.584], [5.153, 0.532, 21.066], [3.691, 4.703, 14.881], [6.239, 9.873, 14.86], [5.486, 2.45, 17.089], [10.403, 0.534, 21.068], [10.298, 4.03, 18.993], [0.884, 7.84, 17.352], [9.32, 2.286, 18.428], [6.594, 7.529, 22.592], [9.078, 5.569, 18.301], [6.325, 0.672, 16.556], [7.741, 9.283, 22.162], [8.728, 9.478, 18.402], [7.827, 0.864, 17.961], [9.862, 9.299, 16.753], [2.491, 5.782, 22.162], [6.268, 9.281, 20.777], [2.49, 2.283, 22.171], [9.028, 4.033, 22.54], [9.439, 0.726, 14.45], [1.337, 0.531, 22.595], [4.57, 7.945, 16.52], [3.23, 4.961, 16.763], [7.913, 3.862, 18.147], [4.803, 0.462, 18.891], [9.028, 0.531, 22.541], [7.955, 7.354, 18.068], [1.735, 0.145, 15.2], [4.063, 5.883, 18.322], [6.586, 0.532, 22.592], [2.417, 1.839, 17.36], [3.779, 0.534, 22.539], [1.34, 4.035, 22.598], [10.406, 7.534, 21.064], [4.024, 2.273, 18.443], [10.017, 5.901, 14.954], [10.405, 4.031, 21.072], [5.102, 7.544, 19.016], [8.996, 5.784, 20.58], [9.033, 7.535, 22.533], [3.748, 5.779, 20.58], [2.49, 9.286, 22.161], [3.746, 2.286, 20.585], [5.153, 4.028, 21.071], [8.287, 5.441, 16.057], [6.27, 5.777, 20.781], [6.798, 4.0, 16.37], [2.126, 9.677, 17.585], [4.141, 0.129, 16.386], [8.84, 3.147, 12.048], [7.814, 0.461, 10.167], [0.582, 7.689, 15.25], [4.431, 9.514, 14.058], [6.626, 7.489, 16.449], [5.557, 4.196, 14.887], [6.663, 9.344, 17.497], [4.614, 0.881, 13.185], [5.87, 5.691, 17.238], [1.403, 4.655, 12.281], [0.175, 2.34, 12.232], [9.965, 2.339, 16.546]]}, "structure_after_r2SCAN": {"cell_angstrom": [10.5, 10.5, 28.0], "elements": "O O O O Si O Si O O O O O Si O O Si Si Si O Si Si O O O Si O Si O O Si O O O Si O O O O O Si Si O O Si O O O O O Si Si O O O O O O Si Si O Si O O O Si Si O O Si O O Si O Hf Hf O O O O O O O O O O O O Hf O O Hf Hf O O O Hf Hf O O Hf O Hf Hf O Hf Hf Hf Hf O O Hf O Hf O O O O O O O O O O Hf O O O O Hf Hf Hf Hf O O O O Hf O Hf O O Hf O O Po O O Po Po O O O O Po O O", "tags": "010011110010000101000110111100010010000011101100100010111111000110101101212112222211122112221222111211121121112222121111211121222112122222212111111111111111", "positions_angstrom": [[7.958, 3.794, 7.763], [6.423, 8.671, 10.045], [5.118, 6.359, 5.463], [9.864, 5.05, 6.212], [2.855, 9.778, 9.625], [1.126, 3.009, 10.106], [4.53, 4.078, 10.388], [6.762, 6.389, 12.412], [9.252, 0.925, 7.914], [0.346, 1.408, 5.781], [6.032, 3.76, 9.81], [6.62, 9.999, 7.777], [1.799, 3.466, 8.725], [5.679, 4.941, 7.552], [5.818, 0.955, 5.604], [1.391, 8.103, 11.531], [1.825, 1.175, 6.459], [2.534, 0.278, 16.397], [1.164, 7.209, 6.67], [4.845, 2.131, 6.154], [5.746, 4.946, 5.919], [3.189, 2.87, 13.856], [4.977, 8.168, 12.368], [1.703, 10.051, 6.464], [3.612, 1.916, 12.62], [7.59, 1.964, 15.403], [8.165, 7.191, 12.112], [4.241, 6.048, 13.609], [5.318, 7.782, 7.792], [0.31, 5.913, 7.244], [3.46, 8.271, 6.118], [4.26, 2.943, 11.523], [8.858, 8.914, 8.943], [5.643, 9.071, 8.726], [2.702, 8.916, 11.004], [2.117, 8.838, 8.543], [7.311, 4.863, 5.454], [4.976, 3.59, 5.402], [1.847, 2.175, 7.747], [2.095, 8.552, 6.944], [9.544, 7.508, 9.52], [0.17, 5.784, 16.797], [8.919, 2.76, 9.912], [9.296, 1.217, 6.285], [9.06, 6.916, 13.449], [3.31, 3.981, 9.297], [4.357, 10.012, 9.044], [9.771, 6.56, 8.269], [8.598, 6.696, 10.594], [6.4, 3.652, 8.236], [5.002, 7.804, 6.192], [8.697, 2.614, 5.709], [0.382, 7.878, 10.305], [8.28, 0.032, 5.735], [0.737, 8.967, 12.715], [2.236, 1.285, 12.097], [4.593, 5.57, 11.089], [9.113, 1.208, 9.498], [7.872, 9.358, 10.268], [1.846, 6.612, 12.003], [6.719, 10.214, 6.14], [3.318, 1.574, 5.881], [5.481, 2.404, 7.665], [10.362, 0.604, 10.338], [1.158, 1.476, 10.86], [8.514, 4.124, 6.266], [2.231, 0.724, 9.789], [6.064, 8.851, 5.515], [5.124, 6.534, 12.338], [8.21, 8.822, 11.791], [1.253, 4.799, 7.976], [9.212, 2.007, 14.999], [6.353, 2.089, 20.546], [4.111, 8.872, 18.023], [7.818, 2.087, 21.938], [10.281, 7.501, 18.722], [4.803, 3.87, 18.804], [1.1, 5.59, 20.549], [1.1, 9.094, 20.546], [1.103, 2.092, 20.555], [9.076, 9.102, 20.348], [3.864, 7.343, 22.305], [1.362, 4.909, 14.164], [10.191, 0.282, 18.757], [9.324, 3.427, 14.16], [6.67, 3.835, 22.368], [3.827, 9.104, 20.349], [0.12, 9.492, 14.505], [10.043, 4.923, 11.879], [3.862, 3.841, 22.315], [5.24, 7.338, 20.839], [7.823, 5.586, 21.937], [2.702, 7.173, 18.072], [1.425, 7.342, 22.358], [9.078, 2.09, 20.356], [5.234, 0.34, 20.838], [3.784, 4.508, 14.783], [6.288, 9.756, 14.682], [5.537, 2.296, 16.866], [10.484, 0.342, 20.84], [10.377, 3.848, 18.761], [0.973, 7.675, 17.164], [9.399, 2.095, 18.222], [6.676, 7.337, 22.364], [9.151, 5.39, 18.109], [6.391, 0.523, 16.381], [7.823, 9.091, 21.934], [8.764, 9.286, 18.208], [7.899, 0.693, 17.76], [9.869, 9.109, 16.528], [2.572, 5.59, 21.934], [6.35, 9.089, 20.549], [2.571, 2.091, 21.943], [9.11, 3.841, 22.312], [9.474, 0.61, 14.231], [1.418, 0.339, 22.367], [4.634, 7.858, 16.254], [3.291, 4.671, 16.661], [7.974, 3.685, 17.956], [4.878, 0.296, 18.64], [9.11, 0.339, 22.313], [7.997, 7.178, 17.883], [1.742, -0.006, 15.026], [4.13, 5.676, 18.161], [6.667, 0.34, 22.364], [2.438, 1.667, 17.199], [3.86, 0.342, 22.311], [1.422, 3.843, 22.37], [10.488, 7.342, 20.836], [4.08, 2.111, 18.225], [10.091, 5.764, 14.829], [10.486, 3.839, 20.844], [5.181, 7.357, 18.769], [9.077, 5.592, 20.352], [9.114, 7.343, 22.305], [3.83, 5.587, 20.352], [2.571, 9.094, 21.933], [3.827, 2.094, 20.357], [5.235, 3.836, 20.843], [8.356, 5.3, 15.91], [6.351, 5.585, 20.553], [6.865, 3.845, 16.192], [2.195, 9.497, 17.373], [4.163, 0.015, 16.148], [8.921, 3.224, 11.95], [7.822, 0.461, 10.186], [0.698, 7.529, 15.096], [4.461, 9.399, 13.956], [6.668, 7.337, 16.273], [5.651, 4.024, 14.674], [6.717, 9.177, 17.307], [4.638, 0.718, 13.008], [5.887, 5.539, 16.988], [1.532, 4.627, 12.191], [0.172, 2.31, 12.174], [10.057, 2.155, 16.347]]}, "run_times": ["melt and quench of 2 cells with the learned potential PET-MAD, 64 runs (156 atoms): 1,996 to 5,693 s each on 4 vCPUs (AMD EPYC, Intel Xeon).", "r²SCAN relaxation, 128 runs (156 atoms): 351 to 2,498 s each on 16 vCPUs (AMD EPYC, Intel Xeon).", "HSE06 single point, 4 runs (156 atoms): 860 to 1,402 s each on 16 vCPUs (AMD EPYC, Intel Xeon)."]}